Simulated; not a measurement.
{"formula": "ZrRh", "space_group": "Pnma", "property": "Bader charges", "method": {"name": "r²SCAN, with Bader's analysis of the density", "program": "our DFT code", "known_error": "In our tests on over 100 crystals, our DFT code's and VASP's mean charges of an element differed by 0.01 e in the median, and by about 0.3 e at most, in perchlorates, where our DFT code's match a calculation with all the electrons."}, "notes": ["A Bader charge is not an oxidation state: in a salt it's usually smaller, and in an alloy it also counts how the atoms share the space.", "Our own script averages the atoms' charges, and gives any maximum of the density on a bond between two like atoms of a non-metal or metalloid to those atoms.", "Electrons between the atoms, as in an electride, count as an atom's unless the density has a maximum there."], "values": {"mean_charges_e": {"Zr": 1.59, "Rh": -1.59}, "mean_basin_volumes_Å3": {"Zr": 13.9, "Rh": 22.3}}, "structure": {"cell": {"a": 6.147, "b": 4.474, "c": 5.261}, "sites": [["Zr", "4c", 0.1763, 0.25, 0.141], ["Rh", "4c", 0.0466, 0.25, 0.6701]], "relaxed_in": "r²SCAN", "starting_structure": "a calculated one from the Materials Project"}, "ground_state": {"method": "r²SCAN", "program": "our DFT code", "energy_above_hull_meV_per_atom": 0, "magnetic_order": "none"}, "run_times": {"this_property": ["Our DFT code, r²SCAN single point with Bader charges (8 atoms, 588 k-points): 13 s on 4 vCPUs (AMD EPYC)."]}}